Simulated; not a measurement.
{"formula": "K2CrNpSe4", "space_group": "P2/m", "property": "band gap", "method": {"name": "HSE06, without phonons or spin–orbit coupling", "program": "dft", "known_error": "We have no test on such magnets, and in our tests on four magnetic dioxides of actinides HSE06 missed the measured gap by 0.3 eV on average."}, "notes": ["The least direct gap is taken within one spin.", "HSE06 can open a false gap in a magnetic chalcogenide, pnictide or intermetallic compound of V, Cr, Fe, Co or Ni that is really a metal, or make a real gap far too wide: in one of our tests three times the measured one.", "HSE06 with spin–orbit coupling isn't set up here for magnets.", "Spin–orbit coupling, which is left out, splits a partly filled f shell, and may change this gap markedly.", "Coordinates of k are in the reciprocal axes of the conventional cell.", "The remaining notes are on the crystal's structure and ground state.", "A partly filled 5f shell has several states in r²SCAN, and a calculation can end in one that is up to 0.1 eV per atom above the lowest, with another gap and another ranking of the magnetic orders.", "The ground state's moments on neptunium are the spins alone, without the orbital moments that spin–orbit coupling brings. The real moments on neptunium, and their order, may be quite different, or they may vanish.", "r²SCAN puts the filled 5f levels of neptunium too high and the empty ones too low, which can close a gap, and then makes its magnetic order unreliable.", "The ground state's two gaps alone don't show whether spin–orbit coupling has inverted the bands.", "Without a U, r²SCAN+rVV10 can turn an insulating sulfide or selenide with moments into a metal, as r²SCAN did GaV₄S₈ in our tests, though most such metals had no gap in HSE06 either.", "r²SCAN+rVV10 can give a metal moments that are too large, or that the real one lacks, and can choose the wrong order."], "caution": "The crystal's structure or ground state is in some doubt; see the notes after the results.", "structure": {"cell": {"a": 6.998, "b": 4.071, "c": 7.911, "beta": 107.61}, "sites": [["K", "1a", 0, 0, 0], ["K", "1e", 0.5, 0.5, 0], ["Cr", "1f", 0, 0.5, 0.5], ["Np", "1g", 0.5, 0, 0.5], ["Se", "2m", 0.2067, 0, 0.6924], ["Se", "2n", 0.2409, 0.5, 0.2959]], "relaxed_in": "r²SCAN+rVV10", "starting_structure": "a calculated one from the Alexandria database"}, "values": {"band_gap_eV": 0.34, "gap_type": "indirect", "valence_top_at": "Γ", "conduction_bottom_at": "zone-boundary point k = (0.5, 0, −0.5)", "least_direct_gap_eV": 0.45, "least_direct_gap_at": "zone-boundary point k = (0.5, 0, −0.5)", "band_gap_with_spin_orbit_eV": null}, "ground_state": {"method": "r²SCAN+rVV10", "program": "dft", "energy_above_hull_meV_per_atom": 72, "band_gap_eV": 0.0, "band_gap_with_spin_orbit_eV": 0.09, "magnetic_order": "ferromagnetic", "kind_of_order_is_decided_in_this_method": false}, "notes_on_the_results": {"notes": ["Both edges belong to the majority spin.", "HSE06 was started in more than one way, since it can stay in whichever state of an open shell it begins with.", "The run that is given began from a filling of the orbitals that a search in PBEsol+U had found, with a U on the d or f orbitals in its semilocal first stage alone.", "It ends 0.8 meV per atom below the state that HSE06 reaches from r²SCAN+rVV10's moments alone, on the same structure.", "Its orbitals have less symmetry than the structure, which wasn't relaxed in that state.", "A distortion would probably widen the gap, and an edge may lie at only some of the k-points that the structure makes equivalent.", "Another state of the electrons lies only 0.8 meV per atom above this one in HSE06, and has a gap of about 0.8 eV, so the result hangs on a very small difference in energy.", "The remaining notes are on the crystal's structure and ground state.", "The magnetic order is undecided, since the states that were compared may fill their orbitals differently."]}, "run_times": {"this_property": ["HSE06 single point with band energies, 4 runs (8 atoms, 72 k-points, spin-polarised): from 12 min (bands at 10 k-points) to 46 min (bands at 3 k-points) on 16 vCPUs (Intel Xeon), summing to 2.0 h.", "PBEsol+U single point, 6 runs (8 atoms, 12 k-points, spin-polarised): 10 to 77 s each on 4 vCPUs (Intel Xeon), summing to 2.5 min.", "PBEsol+U search for the lowest filling of the orbitals (8 atoms, 12 k-points, spin-polarised, light settings): 3.3 min on 4 vCPUs (Intel Xeon).", "Together these used 32 vCPU-hours."]}}